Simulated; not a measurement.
{"formula": "Sn5Sb4Se", "space_group": "I4/mmm", "property": "relaxed structure and formation energy", "method": {"name": "r²SCAN+rVV10", "program": "dft"}, "notes": ["A learned potential took the relaxation's first steps, and DFT finished it. No distortion of lower symmetry was looked for, except any that an order of spins or orbitals brings, so the crystal may be unstable against one.", "The values with spin–orbit coupling rest on a further run, with no atom moved. All the others leave it out.", "The hull is built from a list of measured and predicted phases of these elements, in the same method. Most of those were relaxed by a learned potential and then loosely by DFT, which in a few left the potential's cell as it was.", "The states at the Fermi level are averaged over about 0.1 eV.", "A label such as Sn1 counts that element's sites, in the structure's order.", "The formation energy is relative to grey Sn, rhombohedral Sb and trigonal Se.", "Our list of phases has no other structure of this formula, so none was compared."], "structure": {"cell": {"a": 4.294, "c": 30.409}, "sites": [["Sn", "2a", 0, 0, 0], ["Sn", "4e", 0, 0, 0.2007], ["Sn", "4e", 0, 0, 0.4012], ["Sb", "4e", 0, 0, 0.0994], ["Sb", "4e", 0, 0, 0.3007], ["Se", "2b", 0, 0, 0.5]], "relaxed_in": "r²SCAN+rVV10", "before_relaxation": {"source": "a calculated one from the Alexandria database", "space_group": "I4/mmm", "cell": {"a": 4.341, "c": 30.93}, "sites": [["Sn", "2a", 0, 0, 0], ["Sn", "4e", 0, 0, 0.2015], ["Sn", "4e", 0, 0, 0.4021], ["Sb", "4e", 0, 0, 0.1], ["Sb", "4e", 0, 0, 0.3013], ["Se", "2b", 0, 0, 0.5]]}}, "values": {"formation_energy_eV_per_atom": -0.082, "energy_above_hull_meV_per_atom": 25, "cohesive_energy_eV_per_atom": 3.2, "band_gap_eV": 0.0, "states_at_fermi_level_per_eV_per_atom": 0.38, "unenhanced_sommerfeld_coefficient_mJ_per_K2_per_mol_of_atoms": 0.89, "density_g_per_cm3": 6.87, "volume_Å3_per_atom": 28.03, "magnetic_order": "none", "formation_energy_with_spin_orbit_eV_per_atom": -0.078, "band_gap_with_spin_orbit_eV": 0.0, "states_at_fermi_level_with_spin_orbit_per_eV_per_atom": 0.38, "dimensions_of_bonding": 3, "is_polar": false, "nearest_neighbours_Å": {"Sn–Se": 3.0, "Sn–Sb": 3.02}, "neighbours": {"Sn1": "2 Sb at 3.02 Å and 4 Se at 3.04 Å", "Sn2": "6 Sb (5 at 3.04 and 1 at 3.08 Å) [octahedron]", "Sn3": "1 Se at 3.00 Å and 5 Sb (4 at 3.04 and 1 at 3.06 Å)", "Sb1": "6 Sn (1 at 3.02, 4 at 3.04 and 1 at 3.08 Å) [octahedron]", "Sb2": "6 Sn (5 at 3.04 and 1 at 3.06 Å) [octahedron]", "Se": "6 Sn (2 at 3.00 and 4 at 3.04 Å) [SeSn₆ octahedron]"}, "lowest_mixture_of_other_formulas": [{"formula": "SnSb", "space_group": "C2/m", "share_of_atoms": 0.8, "formation_energy_eV_per_atom": -0.014, "structure_is_by_analogy": true}, {"formula": "SnSe", "space_group": "Pnma", "share_of_atoms": 0.2, "formation_energy_eV_per_atom": -0.478, "structure_is_from": "the Materials Project"}], "energy_above_that_mixture_meV_per_atom": 25}, "notes_on_the_results": {"notes": ["Through its 4 Se, Sn1 shares edges with 4 Sn, and corners with 12 Sn (Sn–Se–Sn 90 to 180°). Through its 1 Se, Sn3 shares corners with 5 Sn (Sn–Se–Sn 90 to 180°). That count leaves out Sb.", "No moments survive from a start with parallel spins."], "on_the_method": {"known_error": "On compounds with a large volume per atom in our tests, it missed measured formation enthalpies by 0.06 eV per atom and volumes by 1.7% on average. Its competing phases and elements may have used any of our builds. Put on one zero, their energies agreed within 0.13 meV per atom in nine of ten, but about one magnetic run in fifty ended in another state."}}, "run_times": {"relaxation_and_ground_state": ["The learned potential PET-MAD, first guess at the structure, which DFT may not use (10 atoms): 11 s on 4 vCPUs (AMD EPYC).", "r²SCAN+rVV10 single point, 4 runs (10 atoms): from 7 s (128 k-points, light settings) to 19 s (324 k-points) on 4 vCPUs (AMD EPYC), summing to 58 s.", "r²SCAN+rVV10 relaxation, 2 runs (10 atoms, 5 steps): 11 s (144 k-points) and 13 s (324 k-points) on 16 vCPUs (AMD EPYC).", "r²SCAN+rVV10 single point with band energies (10 atoms, 243 k-points, bands at 91 k-points): 12 s on 16 vCPUs (AMD EPYC).", "r²SCAN+rVV10 single point with density of states (10 atoms, 81 k-points, 648-point k-mesh for the density of states): 10 s on 16 vCPUs (AMD EPYC).", "r²SCAN+rVV10+SOC single point with density of states (10 atoms, 81 k-points, 648-point k-mesh for the density of states): 31 s on 16 vCPUs (AMD EPYC).", "Together these used 25 vCPU-minutes."]}}